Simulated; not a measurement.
{"formula": "C12H12HgI2N2", "space_group": "P-1", "property": "relaxed structure and formation energy", "method": {"name": "r²SCAN+rVV10", "program": "dft", "known_error": "On molecular and organic crystals with hydrogen in our tests, none with a Hubbard U, it put 14 formation energies 0.1 eV per atom below their measured enthalpies, and made volumes 5% too small, on average. Its competing phases and elements may have used any of our builds. Put on one zero, their energies agreed within 0.13 meV per atom in nine of ten, but about one magnetic run in fifty ended in another state."}, "notes": ["The values with spin–orbit coupling rest on a further run, with no atom moved. All the others leave it out.", "The hull is built from a list of measured and predicted phases of these elements, in the same method. Most of those were relaxed by a learned potential and then loosely by DFT, which in a few left the potential's cell as it was.", "The formation energy leaves out zero-point energy, which matters with so much hydrogen.", "The cohesive energy is relative to free atoms, and not to free molecules.", "An organic compound can lie far above the hull and still keep, since its bonds change only over high barriers.", "The groups are judged by their atoms' distances, and leave out bonds to metals.", "A label such as N1 counts that element's sites, in the structure's order.", "Our list of phases has no other structure of this formula, so none was compared.", "In a crystal of molecules, the gap in r²SCAN+rVV10 was typically 35 to 45% narrower than by G₀W₀ in our tests.", "With spin–orbit coupling a gap in r²SCAN+rVV10 is usually too narrow, so it needn't be nearer the real one than the gap without."], "caution": "Some of these results are doubtful; see the notes after them.", "structure": {"cell": {"a": 7.862, "b": 10.273, "c": 9.886, "alpha": 69.35, "beta": 86.47, "gamma": 72.94}, "sites": [["N", "2i", 0.164, 0.3009, 0.4148], ["N", "2i", 0.2858, 0.5322, 0.2834], ["H", "2i", -0.0049, 0.1986, 0.9033], ["H", "2i", 0.0742, 0.014, 0.6682], ["H", "2i", 0.1028, 0.1254, 0.4006], ["H", "2i", 0.0982, 0.0195, 0.9048], ["H", "2i", 0.2028, 0.3727, 0.7159], ["H", "2i", 0.2264, 0.1254, 0.9314], ["H", "2i", 0.2531, 0.5632, 0.6117], ["H", "2i", 0.2385, 0.8584, 0.535], ["H", "2i", 0.3718, 0.6651, 0.1001], ["H", "2i", 0.4246, 0.8269, 0.2182], ["H", "2i", 0.4311, 0.8823, 0.4386], ["H", "2i", 0.445, 0.7366, 0.606], ["Hg", "2i", 0.2145, 0.3909, 0.1566], ["C", "2i", 0.1059, 0.1164, 0.6224], ["C", "2i", 0.1223, 0.177, 0.4749], ["C", "2i", 0.1121, 0.1287, 0.8715], ["C", "2i", 0.132, 0.1879, 0.7124], ["C", "2i", 0.1783, 0.3165, 0.648], ["C", "2i", 0.1952, 0.37, 0.4987], ["C", "2i", 0.2537, 0.5016, 0.4247], ["C", "2i", 0.2799, 0.5878, 0.498], ["C", "2i", 0.3467, 0.6454, 0.2138], ["C", "2i", 0.341, 0.7079, 0.4261], ["C", "2i", 0.376, 0.7357, 0.2804], ["C", "2i", 0.3672, 0.8015, 0.5045], ["I", "2i", 0.1611, 0.6231, 0.8811], ["I", "2i", 0.4557, 0.1401, 0.148]], "relaxed_in": "r²SCAN+rVV10", "before_relaxation": {"source": "a measured one from the Crystallography Open Database", "space_group": "P-1", "cell": {"a": 8.421, "b": 9.839, "c": 10.298, "alpha": 69.38, "beta": 88.45, "gamma": 74.67}, "sites": [["N", "2i", 0.1519, 0.2777, 0.4486], ["N", "2i", 0.2562, 0.516, 0.2927], ["H", "2i", 0.054, 0.2242, 0.9127], ["H", "2i", 0.0626, 0.0237, 0.7141], ["H", "2i", 0.0791, 0.0958, 0.4773], ["H", "2i", 0.0985, 0.0546, 0.9256], ["H", "2i", 0.2099, 0.3822, 0.7009], ["H", "2i", 0.2393, 0.1299, 0.9313], ["H", "2i", 0.274, 0.5777, 0.5762], ["H", "2i", 0.283, 0.867, 0.4966], ["H", "2i", 0.3302, 0.6438, 0.1195], ["H", "2i", 0.3996, 0.8078, 0.2019], ["H", "2i", 0.4175, 0.8962, 0.3897], ["H", "2i", 0.4652, 0.7648, 0.5346], ["Hg", "2i", 0.1824, 0.3475, 0.1989], ["C", "2i", 0.0963, 0.1095, 0.6657], ["C", "2i", 0.1057, 0.1539, 0.5232], ["C", "2i", 0.132, 0.1463, 0.8901], ["C", "2i", 0.137, 0.1934, 0.7355], ["C", "2i", 0.1834, 0.322, 0.6574], ["C", "2i", 0.1902, 0.3607, 0.5149], ["C", "2i", 0.2463, 0.495, 0.4279], ["C", "2i", 0.285, 0.5932, 0.4823], ["C", "2i", 0.3169, 0.6319, 0.2125], ["C", "2i", 0.3398, 0.7137, 0.3997], ["C", "2i", 0.3589, 0.7305, 0.2606], ["C", "2i", 0.38, 0.8201, 0.4607], ["I", "2i", 0.1336, 0.6362, 0.8568], ["I", "2i", 0.4684, 0.1887, 0.1445]]}}, "values": {"formation_energy_eV_per_atom": -0.073, "energy_above_hull_meV_per_atom": 178, "cohesive_energy_eV_per_atom": 4.69, "band_gap_eV": 2.48, "gap_is_direct": false, "least_direct_gap_eV": 2.57, "density_g_per_cm3": 2.97, "volume_Å3_per_atom": 12.3, "magnetic_order": "none", "formation_energy_with_spin_orbit_eV_per_atom": -0.072, "band_gap_with_spin_orbit_eV": 2.31, "least_direct_gap_with_spin_orbit_eV": 2.41, "covalent_groups_of_non_metals_per_formula_unit": {"C12H12N2": 1}, "dimensions_of_bonding": 0, "is_polar": false, "nearest_neighbours_Å": {"H–C": 1.08, "N–C": 1.33, "C–C": 1.38, "N–Hg": 2.42, "Hg–I": 2.74}, "neighbours": {"N1 and N2": "2 C at 1.33 to 1.34 Å (119 to 120° apart) and 1 Hg at 2.42 to 2.44 Å", "H1, H2, H3, H4, H5, H6, H7, H8, H9, H10, H11 and H12": "1 C at 1.08 to 1.09 Å", "Hg": "2 N at 2.42 and 2.44 Å (67° apart) and 3 I (1 at 2.74, 1 at 2.87 and 1 at 3.05 Å)", "C1, C5, C8 and C11": "1 H at 1.08 Å and 2 C at 1.38 to 1.39 Å (C–C–C 119 to 120°)", "C2 and C9": "1 H at 1.09 Å, 1 N at 1.33 Å and 1 C at 1.38 to 1.39 Å (N–C–C 123°)", "C3 and C12": "3 H at 1.09 Å and 1 C at 1.49 Å", "C4 and C10": "3 C at 1.39 to 1.49 Å", "C6 and C7": "1 N at 1.34 Å and 2 C at 1.39 to 1.48 Å", "I1": "2 Hg at 2.87 and 3.05 Å (91° apart)", "I2": "1 Hg at 2.74 Å"}, "shortest_distances_of_other_pairs_Å": {"Hg–C": 3.29}, "lowest_mixture_of_other_formulas": [{"formula": "NH4I", "space_group": "P4/nmm", "share_of_atoms": 0.414, "formation_energy_eV_per_atom": -0.499, "structure_is_from": "the Materials Project"}, {"formula": "C", "share_of_atoms": 0.379}, {"formula": "CH4", "space_group": "I-43m", "share_of_atoms": 0.172, "formation_energy_eV_per_atom": -0.258, "structure_is_from": "the Materials Project"}, {"formula": "Hg", "share_of_atoms": 0.035}], "energy_above_that_mixture_meV_per_atom": 178}, "measured": ["The calculation began from the structure of COD 2219610 (Yousefi et al., Acta Crystallographica E, 2008, doi:10.1107/S1600536808028791)."], "notes_on_the_results": {"notes": ["DFT reaches this structure both by itself and after a learned potential has taken the relaxation's first steps. No distortion of lower symmetry was looked for, except any that an order of spins or orbitals brings, so the crystal may be unstable against one.", "The crystal's relaxation moved far from the starting structure.", "Its volume ends 7% smaller and its cell's a ends 7% shorter than in the measured structure from which it began. The calculation leaves out thermal and zero-point expansion.", "Through its 2 N and 3 I, Hg shares an edge with 1 Hg. That count leaves out C.", "The strongest bonds, judged by their lengths, form separate Hg₂C₂₄N₄H₂₄I₄ groups, and the shortest contact between those is H–H at 2.36 Å. Between atoms other than H it is C–C at 3.34 Å.", "The formation energy is relative to N₂ molecules, H₂ molecules, solid Hg, graphite and solid I₂.", "No moments survive from a start with parallel spins.", "The band gap is indirect, from Γ to the zone-boundary point k = (0.5, 0.5, 0). The least direct gap lies at a point near k = (0.23, 0.44, −0.14). Here k is in the reciprocal axes of the conventional cell."]}, "run_times": {"relaxation_and_ground_state": ["The learned potential PET-MAD, first guess at the structure, which DFT may not use (58 atoms): 28 s on 4 vCPUs (Intel Xeon).", "r²SCAN+rVV10 single point, 3 runs (58 atoms, 12 k-points): from 8 s to 13 s (spin-polarised) on 16 vCPUs (AMD EPYC), summing to 31 s.", "r²SCAN+rVV10 relaxation, 5 runs (58 atoms): from 15 s (12 k-points, 6 steps) to 55 s (12 k-points, 20 steps) on 16 vCPUs, summing to 2.4 min.", "r²SCAN+rVV10 single point with band energies, 3 runs (58 atoms, 18 k-points): from 12 s (bands at 15 k-points) to 21 s (bands at 65 k-points) on 16 vCPUs (AMD EPYC), summing to 53 s.", "r²SCAN+rVV10+SOC single point with band energies, 2 runs (58 atoms, 12 k-points): 28 s (with a search for the band edges over many further k-points) and 31 s (bands at 13 k-points) on 16 vCPUs (AMD EPYC).", "Together these used 78 vCPU-minutes."]}}